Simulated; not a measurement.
{"formula": "Th3Sb4", "space_group": "I-43d", "property": "band gap under pressure", "method": {"name": "r²SCAN+rVV10, from cells of slightly less and more volume with the shape and atoms relaxed, at 0 K", "program": "dft", "known_error": "In our tests of r²SCAN on nine mostly stiff crystals without moments, the gap's dE/d ln V was on average 1.0 eV from the measured one and its dE/dP 7 meV per GPa, though a soft crystal's error per GPa can be many times that."}, "notes": ["The remaining notes are on the crystal's structure and ground state.", "The ground state's two gaps alone don't show whether spin–orbit coupling has inverted the bands.", "With spin–orbit coupling a gap in r²SCAN+rVV10 is usually too narrow, unless the bands are inverted, so it needn't be nearer the real one than the gap without."], "caution": "Some of these results are doubtful; see the notes after them.", "structure": {"cell": {"a": 9.423}, "sites": [["Th", "12a", 0.375, 0, 0.25], ["Sb", "16c", 0.0794, 0.0794, 0.0794]], "relaxed_in": "r²SCAN+rVV10", "starting_structure": "a measured one from the Crystallography Open Database"}, "values": {"gap_slope_with_pressure_meV_per_GPa": -21.5, "gap_slope_with_log_volume_eV": 1.81, "least_direct_gap_slope_with_log_volume_eV": 0.21, "hydrostatic_bulk_modulus_GPa": 84.4}, "ground_state": {"method": "r²SCAN+rVV10", "program": "dft", "energy_above_hull_meV_per_atom": 0, "band_gap_eV": 0.23, "band_gap_with_spin_orbit_eV": 0.09, "magnetic_order": "none"}, "notes_on_the_results": {"notes": ["With 1% less and more volume (steps of 0.01 in ln V), and the shape and atoms relaxed, the pressure changes by +0.86 and −0.83 GPa, which is a bulk modulus of 84.4 GPa.", "The r²SCAN+rVV10 gap changes by −18 meV when squeezed and by +18 meV when stretched, so dE/d ln V is 1.81 eV and dE/dP is −21.5 meV per GPa.", "The least direct gap changes by −2 meV when squeezed and by +2 meV when stretched, so its dE/d ln V is 0.21 eV and its dE/dP is −2.5 meV per GPa.", "A slope of under 1 eV in the volume is within the method's error, so even its sign is unsure.", "Spin–orbit coupling more than halves the gap in r²SCAN+rVV10, so these values, which leave it out, may be far off.", "The remaining notes are on the crystal's structure and ground state.", "In r²SCAN+rVV10, a gap as narrow as this crystal's is often half the real one, or less."]}, "run_times": {"this_property": ["r²SCAN+rVV10 relaxation in a fixed cell, 3 runs (14 atoms, 5×5×5 k-mesh): from 10 s (1 step) to 15 s (2 steps) on 16 vCPUs (AMD EPYC), summing to 39 s.", "r²SCAN+rVV10 single point with band energies, 3 runs (14 atoms, 4×4×4 k-mesh, bands at 34 k-points): 20 s each on 16 vCPUs (AMD EPYC), summing to 60 s.", "Together these used 26 vCPU-minutes."]}}